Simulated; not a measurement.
{"material": "amorphous Hf₆₇Al₁₈La₁₅ oxide", "family": "amorphous high-κ oxides", "design": {"base": "Hf", "second": "La", "second_percent": 15, "third": "Al", "third_percent": 18, "fourth": null, "fourth_percent": 0, "nitrogen": 0}, "nominal_atomic_percent": {"Al": 6.35, "Hf": 23.63, "La": 5.29, "O": 64.73}, "method": "One cell of this glass, which learned potentials quenched from the melt and DFT then relaxed. One cell's values scatter about the glass's. Springs kept the hot anions from pairing. So fast a quench leaves more disorder than a real glass has, and the composition may really crystallise or unmix. VASP then calculated the cells in r²SCAN+rVV10 at one k-point, without spin. A learned potential proposes how the ions follow a strain or a field, and directions in which it slides are pinned. That can leave one cell's modulus a fifth too high. The moduli are Voigt's averages, an upper bound. Neighbours are counted within 1.32 times the cation's usual distance to its three nearest anions, and their means are over the cations. The mean bond length averages each kind of bond's median. The formation energy is from the elements' crystals and molecules, with no correction. The electrons' responses are plain r²SCAN's. The spectrum is of independent electrons on a finer mesh, with the empty bands raised by HSE06's shift. Tauc's line is fitted where α is 30,000 to 200,000 per cm, and no gap is given where it ends well below the cells' lowest transitions. The index is at 633 nm, from ε∞ in a finite field, with that spectrum's dispersion.", "check_against_measurements": {"summary": "Against measurements on dense films and bulk glasses of oxides and oxynitrides, this method's mean error, and its root-mean-square error in a change, were: density 1% low and 5% (45 cases); Young's modulus 18% low and 21% (29 cases); index 1% high and 3% (34 cases); dielectric constant κ 3% low and 37% (76 cases); Tauc gap 13% low and 23% (31 cases, and 1 with no value). Over amorphous materials of all sorts, they were 1% high and 2% for 50 bond lengths, and 1% high and 13% for 53 coordination numbers. No formation energy or thermal conductivity was compared.", "properties": {"density": {"bar": "met", "least_change_taken_as_resolved": "12%"}, "Young's modulus": {"bar": "missed, with an error in a change of 21% (23% among films), against a bar of 11% and 64% for predicting no change", "least_change_taken_as_resolved": "26%"}, "refractive index": {"bar": "missed, with an error in a change of 4.1% among films, against a bar of 3.5% and 19% for predicting no change", "least_change_taken_as_resolved": "7%"}, "dielectric constant κ": {"bar": "missed, with an error in a change of 37% (45% among films), against a bar of 15% and 90% for predicting no change", "least_change_taken_as_resolved": "57%"}, "Tauc gap": {"bar": "missed, with an error in a change of 23%, against a bar of 9% and 39% for predicting no change", "least_change_taken_as_resolved": "26%"}, "mean bond length": {"bar": "missed, with an error in a change of 2.7% among films, against a bar of 2% and 22% for predicting no change", "least_change_taken_as_resolved": "4%"}, "mean coordination number": {"bar": "missed, with an error in a change of 13% (15% among films), against a bar of 10% and 69% for predicting no change", "least_change_taken_as_resolved": "17%"}}}, "atoms_in_the_cell": {"Al": 7, "Hf": 24, "La": 5, "O": 66}, "density_g_per_cm3": 8.152, "youngs_modulus_gpa": 153.449, "mean_coordination": 6.278, "mean_bond_length_angstrom": 2.134, "formation_energy_ev_per_atom": -3.687, "bulk_modulus_gpa": 136.439, "shear_modulus_gpa": 58.454, "failures": [], "structure_from_the_learned_potential": {"cubic_cell_side_angstrom": 10.863, "positions_angstrom": {"Al": [[2.081, 4.98, 10.702], [6.546, 9.398, 4.597], [3.053, 5.821, 7.504], [3.001, 4.343, 3.179], [7.789, 6.957, 0.443], [8.766, 0.497, 4.774], [5.748, 8.94, 1.652]], "Hf": [[2.236, 2.514, 6.18], [10.86, 7.758, 10.631], [5.542, 7.501, 7.004], [10.08, 10.796, 10.198], [3.594, 7.626, 4.232], [4.644, 2.495, 8.31], [6.6, 5.042, 9.083], [7.564, 0.446, 1.922], [0.109, 5.689, 2.507], [1.089, 10.271, 4.498], [8.207, 1.582, 8.078], [1.257, 2.256, 9.557], [4.942, 4.311, 5.646], [7.537, 3.542, 3.2], [3.856, 7.407, 10.06], [0.156, 2.375, 2.636], [5.13, 5.804, 1.796], [9.899, 3.36, 5.812], [8.761, 8.389, 8.242], [8.22, 6.236, 5.716], [0.422, 7.295, 5.355], [8.999, 8.216, 3.055], [4.545, 2.411, 0.667], [0.264, 5.256, 8.171]], "La": [[4.638, 1.064, 4.228], [2.339, 10.205, 1.205], [9.184, 3.441, 10.825], [2.021, 9.843, 8.053], [5.896, 10.185, 9.36]], "O": [[1.67, 8.753, 5.92], [7.312, 7.996, 1.824], [7.079, 0.087, 5.183], [4.414, 1.133, 9.953], [0.329, 2.105, 0.679], [5.917, 10.096, 3.045], [6.962, 5.107, 2.173], [4.428, 8.976, 0.355], [0.459, 4.177, 9.891], [8.68, 10.2, 3.214], [8.491, 8.179, 10.21], [0.987, 0.593, 2.88], [8.764, 1.014, 0.49], [0.573, 2.874, 4.693], [2.394, 0.615, 5.52], [6.631, 10.205, 0.636], [4.753, 6.208, 8.478], [2.583, 1.664, 8.094], [3.47, 5.935, 0.544], [2.73, 9.276, 3.424], [6.868, 8.938, 7.542], [10.189, 6.74, 9.005], [5.92, 6.679, 10.831], [2.231, 5.873, 9.097], [5.978, 3.169, 4.366], [4.148, 8.688, 8.33], [9.658, 5.099, 6.789], [6.518, 2.181, 1.845], [3.318, 4.115, 7.16], [1.595, 6.41, 3.835], [4.125, 5.622, 3.72], [9.606, 7.712, 6.464], [3.766, 1.106, 1.951], [9.692, 4.072, 2.312], [10.314, 10.854, 5.412], [3.791, 6.631, 6.117], [5.902, 3.988, 7.402], [10.111, 1.711, 9.083], [8.375, 4.337, 4.85], [1.999, 8.344, 10.223], [5.452, 3.632, 10.008], [6.207, 5.989, 5.605], [8.73, 1.84, 6.208], [7.452, 6.541, 7.744], [10.71, 9.501, 0.785], [9.736, 6.407, 4.107], [8.447, 10.552, 8.843], [9.614, 6.978, 1.465], [0.001, 8.645, 3.79], [4.237, 3.932, 1.958], [8.077, 5.418, 10.456], [0.57, 3.245, 7.307], [6.261, 1.287, 8.148], [1.374, 6.087, 6.736], [1.442, 4.048, 2.415], [5.051, 8.718, 5.309], [4.828, 7.665, 2.597], [0.922, 6.119, 0.705], [1.303, 0.262, 9.966], [7.68, 8.02, 4.601], [2.771, 3.286, 10.547], [8.033, 3.419, 8.82], [8.922, 1.865, 3.458], [10.636, 9.239, 8.878], [4.432, 2.104, 6.308], [3.225, 3.335, 4.567]]}}, "structure_relaxed_by_dft": {"cubic_cell_side_angstrom": 10.822, "positions_angstrom": {"Al": [[2.049, 4.941, 10.738], [6.547, 9.386, 4.607], [3.095, 5.793, 7.555], [2.802, 4.516, 3.254], [7.737, 6.929, 0.452], [8.791, 0.485, 4.758], [5.724, 8.919, 1.672]], "Hf": [[2.226, 2.479, 6.15], [10.783, 7.736, 10.583], [5.547, 7.461, 6.999], [10.03, 10.785, 10.179], [3.616, 7.655, 4.292], [4.6, 2.51, 8.3], [6.581, 5.029, 9.03], [7.521, 0.457, 1.942], [0.018, 5.608, 2.448], [1.124, 10.141, 4.451], [8.185, 1.572, 7.989], [1.249, 2.235, 9.502], [4.869, 4.347, 5.617], [7.507, 3.533, 3.207], [3.838, 7.384, 10.071], [0.141, 2.31, 2.594], [5.086, 5.789, 1.849], [9.91, 3.393, 5.794], [8.735, 8.367, 8.187], [8.197, 6.252, 5.647], [0.402, 7.123, 5.344], [8.998, 8.199, 3.004], [4.512, 2.46, 0.717], [0.326, 5.249, 8.163]], "La": [[4.627, 1.115, 4.189], [2.34, 10.19, 1.165], [9.105, 3.398, 10.732], [1.994, 9.749, 7.998], [5.872, 10.181, 9.341]], "O": [[1.794, 8.572, 5.762], [7.29, 7.99, 1.825], [7.106, 0.106, 5.19], [4.388, 1.153, 9.958], [0.282, 1.962, 0.63], [5.914, 10.086, 3.062], [6.927, 5.098, 2.19], [4.398, 8.959, 0.391], [0.447, 4.148, 9.899], [8.688, 10.172, 3.195], [8.437, 8.133, 10.151], [0.988, 0.551, 2.87], [8.647, 1.046, 0.447], [0.556, 2.836, 4.645], [2.391, 0.576, 5.485], [6.6, 10.171, 0.648], [4.749, 6.184, 8.493], [2.57, 1.616, 8.049], [3.424, 5.935, 0.604], [2.747, 9.223, 3.339], [6.84, 8.92, 7.502], [10.141, 6.704, 8.942], [5.877, 6.673, 0.002], [2.232, 5.82, 9.13], [5.931, 3.199, 4.363], [4.124, 8.647, 8.318], [9.905, 5.282, 6.521], [6.457, 2.188, 1.887], [3.268, 4.078, 7.212], [1.559, 6.044, 3.847], [4.115, 5.661, 3.761], [9.59, 7.779, 6.393], [3.738, 1.119, 1.96], [9.595, 4.003, 2.258], [10.307, 10.696, 5.388], [3.841, 6.531, 6.126], [5.829, 4.011, 7.383], [10.059, 1.717, 9.021], [8.326, 4.311, 4.886], [1.973, 8.314, 10.181], [5.49, 3.616, 10.011], [6.206, 5.99, 5.571], [8.797, 1.812, 6.152], [7.466, 6.514, 7.692], [10.599, 9.462, 0.809], [9.648, 6.373, 4.023], [8.414, 10.521, 8.794], [9.529, 6.923, 1.412], [0.084, 8.479, 3.732], [4.114, 3.959, 2.028], [8.025, 5.386, 10.426], [0.567, 3.25, 7.3], [6.235, 1.326, 8.12], [1.472, 6.178, 6.82], [1.384, 3.971, 2.285], [5.053, 8.705, 5.326], [4.836, 7.661, 2.638], [0.894, 6.117, 0.706], [1.295, 0.236, 9.883], [7.669, 8.014, 4.565], [2.771, 3.27, 10.49], [8.083, 3.482, 8.616], [8.894, 1.84, 3.424], [10.586, 9.206, 8.864], [4.385, 2.13, 6.274], [3.142, 3.432, 4.589]]}}, "run_times": ["melt and quench on the learned potential PET-MAD-S 1.6, 6 runs (102 atoms): 4,346 to 5,579 s each on 4 vCPUs (AMD EPYC, Intel Xeon).", "r²SCAN+rVV10 relaxation in VASP, 6 runs (102 atoms): 339 to 941 s each on 16 vCPUs (AMD EPYC, Intel Xeon).", "r²SCAN response to a field in VASP, 4 runs (102 atoms): 1,287 to 1,973 s each on 16 vCPUs (AMD EPYC, Intel Xeon).", "r²SCAN+rVV10 force constants in VASP, 4 runs (102 atoms): 701 to 1,184 s each on 16 vCPUs (AMD EPYC, Intel Xeon).", "r²SCAN+rVV10 elastic constants in VASP, 6 runs (102 atoms): 1,167 to 2,164 s each on 16 vCPUs (AMD EPYC, Intel Xeon).", "HSE06 levels in VASP, 4 runs (102 atoms): 243 to 456 s each on 16 vCPUs (AMD EPYC, Intel Xeon).", "r²SCAN optical spectrum in VASP, 4 runs (102 atoms): 663 to 1,108 s each on 16 vCPUs (AMD EPYC, Intel Xeon)."]}